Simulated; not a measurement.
{"series": "ZrO2 with 2n B on cation sites and n anion vacancies, in a cell of 32 formula units, stress-free", "what_changes": "the number n", "about": "These values are gathered from the members' own records, and the series may have further members that aren't given here. A pair of members is compared in the methods that have both. The methods disagree on it if two put it in opposite orders, each by more than any stated margin, and it's otherwise too close to tell if one is within that margin. Signs are counted likewise. A percentage is null where the mean size is within the margin. Agreement between methods doesn't show that they're right.", "quantities": [{"quantity": "the monoclinic (P2₁/c) phase's energy over the polar phase's, in meV per formula unit", "methods_and_checks": ["DFT, from structures that the learned potential PET-MAD proposed. Each semilocal functional has its own relaxations, and any other method is a single point on those of r²SCAN+rVV10. The nearest checks against measurements follow, for r²SCAN+rVV10. The tetragonal phase's energy over the monoclinic's at 0 K, against the heats of that change in hot HfO2 and ZrO2: 28% too high on 2 values (mark 30%); the change is 98% off. This missed our marks. Whether the dopants with which one lab found a high remanent polarisation (Y, La, Sr, Ba, Nd, Sm and Er) favour polar over monoclinic HfO2, at 6.25%, more than those with a low one (Al, Ga, In, Mg, Co and Ni): 42 of 42 pairs go the right way. This met our marks. The order within either group wasn't tested. Which way HfO2's phases move with more Y, Sr, Ba, Mg or Ce, against experiment: 5 of 6 go the right way. This met our marks. The wrong one is Mg's."], "members": [{"member": "n = 0 (Zr32O64)", "r²SCAN+rVV10": -34.2, "r²SCAN": -50.4, "PBEsol": -52.7, "LDA": -39.5, "HSE06": -62.7, "RPA@r²SCAN": -39.3}, {"member": "n = 1 (Zr30B2O63)", "r²SCAN+rVV10": -44.9, "r²SCAN": -61.6, "PBEsol": -62.6, "LDA": -50.0, "HSE06": -77.3}, {"member": "n = 2 (Zr28B4O62)", "note": "The polar phase isn't kept in r²SCAN. Its own record lists a doubt. The cell that is listed as the polar phase is strongly distorted, and lies 26% of the way to the tetragonal phase.", "PBEsol": -57.8, "LDA": -45.2, "HSE06": -72.0}]}, {"quantity": "the tetragonal (P4₂/nmc) phase's energy over the polar phase's, in meV per formula unit", "methods_and_checks": ["DFT, from structures that the learned potential PET-MAD proposed. Each semilocal functional has its own relaxations, and any other method is a single point on those of r²SCAN+rVV10. The nearest checks against measurements follow, for r²SCAN+rVV10. The tetragonal phase's energy over the monoclinic's at 0 K, against the heats of that change in hot HfO2 and ZrO2: 28% too high on 2 values (mark 30%); the change is 98% off. This missed our marks. Whether the dopants with which one lab found a high remanent polarisation (Y, La, Sr, Ba, Nd, Sm and Er) favour polar over monoclinic HfO2, at 6.25%, more than those with a low one (Al, Ga, In, Mg, Co and Ni): 42 of 42 pairs go the right way. This met our marks. The order within either group wasn't tested. Which way HfO2's phases move with more Y, Sr, Ba, Mg or Ce, against experiment: 5 of 6 go the right way. This met our marks. The wrong one is Mg's."], "members": [{"member": "n = 0 (Zr32O64)", "r²SCAN+rVV10": 26.8, "r²SCAN": 30.4, "PBEsol": 26.0, "LDA": 10.1, "HSE06": 31.7, "RPA@r²SCAN": 24.3}, {"member": "n = 1 (Zr30B2O63)", "note": "Its own record lists a doubt. The cell that is listed as tetragonal is so only on average. It has distorted with the cell's own period, and only 30% of the Hf and Zr that could have eight bonds keep them. An undistorted tetragonal phase would lie higher.", "r²SCAN+rVV10": -26.7, "r²SCAN": -23.8, "PBEsol": -23.1, "LDA": -33.9, "HSE06": -23.9}, {"member": "n = 2 (Zr28B4O62)", "note": "The polar phase isn't kept in r²SCAN. A cell that was begun as the Pbcn phase ended nearest to the tetragonal one, 9.9 meV per formula unit lower in r²SCAN+rVV10, and isn't counted. Its own record lists a doubt. The cell that is listed as the polar phase is strongly distorted, and lies 26% of the way to the tetragonal phase. The cell that is listed as tetragonal is so only on average. It has distorted with the cell's own period, and only 29% of the Hf and Zr that could have eight bonds keep them. An undistorted tetragonal phase would lie higher. In r²SCAN, the tetragonal phase distorted past our own limits for counting it as that phase. In PBEsol, the tetragonal phase distorted past our own limits for counting it as that phase.", "LDA": 30.2, "HSE06": 61.9}]}, {"quantity": "the polar phase's gap, in eV", "methods_and_checks": ["DFT, from structures that the learned potential PET-MAD proposed. Each semilocal functional has its own relaxations, and any other method is a single point on those of r²SCAN+rVV10. The gap counts a defect's level. The nearest checks against measurements follow. The HSE06 gap, against a film of Hf0.5Zr0.5O2: 6% too high on 1 value (mark 10%). This met our marks."], "members": [{"member": "n = 0 (Zr32O64)", "r²SCAN+rVV10": 4.4, "r²SCAN": 4.4, "PBEsol": 3.87, "LDA": 3.9, "HSE06": 5.52, "G₀W₀@r²SCAN": 5.76}, {"member": "n = 1 (Zr30B2O63)", "r²SCAN+rVV10": 4.06, "r²SCAN": 4.12, "PBEsol": 3.66, "LDA": 3.63, "HSE06": 5.24}, {"member": "n = 2 (Zr28B4O62)", "note": "The polar phase isn't kept in r²SCAN. Its own record lists a doubt. The cell that is listed as the polar phase is strongly distorted, and lies 26% of the way to the tetragonal phase.", "r²SCAN+rVV10": 4.12, "PBEsol": 3.66, "LDA": 3.63, "HSE06": 5.23}], "agreement": {"margin": 0.03, "all methods": {"on_each_member's_sign": {"agree": 3, "disagree": 0}, "on_each_pair's_order": {"agree": 2, "disagree": 0, "too_close_to_tell": 1}}, "PBEsol against r²SCAN+rVV10": {"on_each_member's_sign": {"agree": 3, "disagree": 0}, "on_each_pair's_order": {"agree": 2, "disagree": 0, "too_close_to_tell": 1}, "mean_difference": -0.463, "mean_absolute_difference_as_percent_of_the_mean_size": 11.0, "mean_absolute_difference_in_changes_between_members_as_percent_of_their_mean_size": 38.2}, "LDA against r²SCAN+rVV10": {"on_each_member's_sign": {"agree": 3, "disagree": 0}, "on_each_pair's_order": {"agree": 2, "disagree": 0, "too_close_to_tell": 1}, "mean_difference": -0.473, "mean_absolute_difference_as_percent_of_the_mean_size": 11.3, "mean_absolute_difference_in_changes_between_members_as_percent_of_their_mean_size": 20.6}, "HSE06 against r²SCAN+rVV10": {"on_each_member's_sign": {"agree": 3, "disagree": 0}, "on_each_pair's_order": {"agree": 2, "disagree": 0, "too_close_to_tell": 1}, "mean_difference": 1.14, "mean_absolute_difference_as_percent_of_the_mean_size": 27.1, "mean_absolute_difference_in_changes_between_members_as_percent_of_their_mean_size": 20.6}, "r²SCAN against r²SCAN+rVV10": {"on_each_member's_sign": {"agree": 2, "disagree": 0}, "on_each_pair's_order": {"agree": 1, "disagree": 0}, "mean_difference": 0.03, "mean_absolute_difference_as_percent_of_the_mean_size": 0.7, "mean_absolute_difference_in_changes_between_members_as_percent_of_their_mean_size": 17.6}}}, {"quantity": "the barrier to uniform reversal by the tetragonal structure, in meV per formula unit", "methods_and_checks": ["DFT, from structures that the learned potential PET-MAD proposed. Each semilocal functional has its own relaxations, and any other method is a single point on those of r²SCAN+rVV10. A barrier is its top over the starting state, so it leaves out the larger climb from any lower structure on the way. Barriers have no measured values. The nearest checks against measurements follow, for r²SCAN+rVV10. The steepest slope of a uniform reversal's energy against its polarisation, on the route where it's least, against the coercive fields along c of (111) HfO2 films with Ce, Y or Zr: 7.7 times as large on 5 values (mark 50%). This missed our marks. Films switch by nuclei and moving walls."], "members": [{"member": "n = 0 (Zr32O64)", "r²SCAN+rVV10": 42.2, "r²SCAN": 40.8, "PBEsol": 41.5, "LDA": 39.0, "HSE06": 41.1, "RPA@r²SCAN": 45.6}, {"member": "n = 1 (Zr30B2O63)", "note": "Its own record lists a doubt. A force of 0.08 eV/Å is left in the top of the route by the tetragonal structure. In r²SCAN+rVV10 the band by the tetragonal structure turns sharply at its highest image, which thus wasn't climbing when the band ended. So that barrier is only that image's height, and may be no saddle's.", "r²SCAN+rVV10": 69.5, "r²SCAN": 66.4, "PBEsol": 65.1, "LDA": 61.3, "HSE06": 70.5}, {"member": "n = 2 (Zr28B4O62)", "note": "The polar phase isn't kept in r²SCAN. Its own record lists a doubt. The cell that is listed as the polar phase is strongly distorted, and lies 26% of the way to the tetragonal phase. In r²SCAN+rVV10 the band by the tetragonal structure turns sharply at its highest image, which thus wasn't climbing when the band ended. So that barrier is only that image's height, and may be no saddle's.", "PBEsol": 64.2, "LDA": 56.2, "HSE06": 67.6}]}, {"quantity": "the barrier to uniform reversal across the cation planes, in meV per formula unit", "methods_and_checks": ["DFT, from structures that the learned potential PET-MAD proposed. Each semilocal functional has its own relaxations, and any other method is a single point on those of r²SCAN+rVV10. A barrier is its top over the starting state, so it leaves out the larger climb from any lower structure on the way. Barriers have no measured values. The nearest checks against measurements follow, for r²SCAN+rVV10. The steepest slope of a uniform reversal's energy against its polarisation, on the route where it's least, against the coercive fields along c of (111) HfO2 films with Ce, Y or Zr: 7.7 times as large on 5 values (mark 50%). This missed our marks. Films switch by nuclei and moving walls."], "members": [{"member": "n = 0 (Zr32O64)", "r²SCAN+rVV10": 129.1, "r²SCAN": 142.4, "PBEsol": 134.8, "LDA": 130.7, "HSE06": 163.8, "RPA@r²SCAN": 144.0}, {"member": "n = 1 (Zr30B2O63)", "note": "Its own record lists a doubt. In PBEsol the band across the cation planes settled on another way than in r²SCAN+rVV10, so its top (107.1 meV per formula unit) isn't counted as this route's barrier.", "r²SCAN+rVV10": 106.0, "r²SCAN": 115.1, "LDA": 106.1, "HSE06": 132.7}, {"member": "n = 2 (Zr28B4O62)", "note": "The polar phase isn't kept in r²SCAN. Its own record lists a doubt. The cell that is listed as the polar phase is strongly distorted, and lies 26% of the way to the tetragonal phase.", "PBEsol": 213.5, "LDA": 219.1, "HSE06": 237.3}]}, {"quantity": "the barrier on the lowest free path found, in meV per formula unit", "methods_and_checks": ["DFT, from structures that the learned potential PET-MAD proposed. Each semilocal functional has its own relaxations, and any other method is a single point on those of r²SCAN+rVV10. A barrier is its top over the starting state, so it leaves out the larger climb from any lower structure on the way. On a free path the rows of atoms needn't reverse in step, so its barrier depends on the cell's size. The main method is r²SCAN+rVV10. The other methods have only the saddle that is highest in the main one. Barriers have no measured values. The nearest checks against measurements follow, for r²SCAN+rVV10. The steepest slope of a uniform reversal's energy against its polarisation, on the route where it's least, against the coercive fields along c of (111) HfO2 films with Ce, Y or Zr: 7.7 times as large on 5 values (mark 50%). This missed our marks. Films switch by nuclei and moving walls."], "members": [{"member": "n = 0 (Zr32O64)", "note": "Its rows are in step at its top.", "r²SCAN+rVV10": 42.2, "r²SCAN": 40.8, "PBEsol": 41.6, "LDA": 38.3, "HSE06": 40.9}, {"member": "n = 1 (Zr30B2O63)", "note": "Not every route had a reversed state to search towards. Its own record lists a doubt. r²SCAN+rVV10 found no saddle near the free path's top, which was only relaxed across PET-MAD's path, and wasn't relaxed in other functionals.", "r²SCAN+rVV10": 61.7, "HSE06": 64.2}, {"member": "n = 2 (Zr28B4O62)", "note": "The polar phase isn't kept in r²SCAN. Not every route had a reversed state to search towards. Its own record lists a doubt. The cell that is listed as the polar phase is strongly distorted, and lies 26% of the way to the tetragonal phase. r²SCAN+rVV10 found no saddle near the free path's top, which was only relaxed across PET-MAD's path, and wasn't relaxed in other functionals. The free path's top lies at 2.00 eV a cell in PET-MAD and 1.79 in r²SCAN+rVV10, where an atom has moved 1.13 Å from the path. So the search is a poor guide here, and it wasn't tested that this saddle still joins the two states.", "HSE06": 62.3}]}, {"quantity": "the polarisation that reverses by the tetragonal structure, in μC/cm²", "methods_and_checks": ["DFT, from structures that the learned potential PET-MAD proposed. Each semilocal functional has its own relaxations, and any other method is a single point on those of r²SCAN+rVV10. The nearest checks against measurements follow, for r²SCAN+rVV10. The polarisation by the tetragonal route, against spontaneous ones inferred from Y-doped HfO2 films: 12% off on 3 values (mark 20%). This met our marks. That polarisation, against √3 times the remanent one of (111) HfO2 films with Ce, Y or Zr: 2.1 times as large on 5 values (mark 20%); the changes are 46% off; 2 of 2 go the right way. This missed our marks. A remanent value counts only the part of a film that is polar and switches."], "members": [{"member": "n = 0 (Zr32O64)", "r²SCAN+rVV10": 53.7, "r²SCAN": 51.7, "PBEsol": 54.5, "LDA": 56.4}, {"member": "n = 1 (Zr30B2O63)", "r²SCAN+rVV10": 45.6, "r²SCAN": 44.3, "PBEsol": 46.3, "LDA": 47.4}, {"member": "n = 2 (Zr28B4O62)", "note": "The polar phase isn't kept in r²SCAN. Its own record lists a doubt. The cell that is listed as the polar phase is strongly distorted, and lies 26% of the way to the tetragonal phase.", "PBEsol": 39.9, "LDA": 40.3}]}, {"quantity": "the polarisation that reverses across the cation planes, in μC/cm²", "methods_and_checks": ["DFT, from structures that the learned potential PET-MAD proposed. Each semilocal functional has its own relaxations, and any other method is a single point on those of r²SCAN+rVV10. The nearest checks against measurements follow, for r²SCAN+rVV10. The polarisation by the tetragonal route, against spontaneous ones inferred from Y-doped HfO2 films: 12% off on 3 values (mark 20%). This met our marks. That polarisation, against √3 times the remanent one of (111) HfO2 films with Ce, Y or Zr: 2.1 times as large on 5 values (mark 20%); the changes are 46% off; 2 of 2 go the right way. This missed our marks. A remanent value counts only the part of a film that is polar and switches."], "members": [{"member": "n = 0 (Zr32O64)", "r²SCAN+rVV10": 66.5, "r²SCAN": 67.8, "PBEsol": 66.2, "LDA": 66.1}, {"member": "n = 1 (Zr30B2O63)", "r²SCAN+rVV10": 62.5, "r²SCAN": 63.3, "PBEsol": 62.5, "LDA": 63.0}, {"member": "n = 2 (Zr28B4O62)", "note": "The polar phase isn't kept in r²SCAN. Its own record lists a doubt. The cell that is listed as the polar phase is strongly distorted, and lies 26% of the way to the tetragonal phase.", "PBEsol": 80.0, "LDA": 83.6}]}]}